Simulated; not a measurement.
{"formula": "Y10Sb3Te3", "space_group": "P-62m", "property": "altermagnetism and spin splitting", "method": {"name": "r²SCAN+rVV10", "program": "dft", "known_error": "Its classing of a given order agreed with a second analysis for all 137 antiferromagnets in our tests, so it is as sure as the calculated order and structure."}, "notes": ["The values leave out spin–orbit coupling."], "caution": "The crystal's structure or ground state is in some doubt; see the notes after the results.", "values": {"is_altermagnet": false, "largest_spin_moment_within_a_sphere_μB": 0.19}, "structure": {"cell": {"a": 8.997, "c": 6.191}, "sites": [["Y", "3f", 0.252, 0, 0], ["Y", "3g", 0.7473, 0, 0.5], ["Y", "4h", "1/3", "2/3", 0.2491], ["Sb", "3f", 0.6144, 0, 0], ["Te", "3g", 0.3843, 0, 0.5]], "relaxed_in": "r²SCAN+rVV10", "starting_structure": "a calculated one from the Alexandria database"}, "ground_state": {"method": "r²SCAN+rVV10", "program": "dft", "energy_above_hull_meV_per_atom": 39, "magnetic_order": "antiferromagnetic"}, "notes_on_the_results": {"notes": ["In the calculated order, spins are opposed in all of the Y3–Y3 pairs at 3.08 Å and in none at 3.11 Å. An element's sites are numbered as they come in the structure. The real crystal's pattern can be another.", "It isn't an altermagnet, since a translation takes one spin's atoms to the other's, which makes the two spins' bands the same at every k-point. None of the orders that were searched is one.", "The remaining notes are on the crystal's structure and ground state.", "DFT often gives a metal weak moments that the real one lacks, so this one's may not be real."]}}